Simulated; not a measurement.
{"formula": "Pd6Pt2Sn", "space_group": "C2/m", "property": "relaxed structure and formation energy", "method": {"name": "r²SCAN", "program": "dft", "known_error": "On alloys and other crystals with few anions or none in our tests, it missed measured formation enthalpies by 0.05 eV per atom and volumes by 1.5% on average. Its competing phases and elements may have used any of our builds. Put on one zero, their energies agreed within 0.13 meV per atom in nine of ten, but about one magnetic run in fifty ended in another state."}, "notes": ["A learned potential took the relaxation's first steps, and DFT finished it. No distortion of lower symmetry was looked for, except any that an order of spins or orbitals brings, so the crystal may be unstable against one.", "The values with spin–orbit coupling rest on a further run, with no atom moved. All the others leave it out.", "The hull is built from a list of measured and predicted phases of these elements, in the same method. Most of those were relaxed by a learned potential and then loosely by DFT, which in a few left the potential's cell as it was.", "In our tests the cohesive energies of 22 transition metals missed by 0.4 eV per atom on average, and a compound carries its elements' errors in proportion.", "The states at the Fermi level are averaged over about 0.1 eV.", "A label such as Pd1 counts that element's sites, in the structure's order.", "The formation energy is relative to fcc Pd (ferromagnetic in r²SCAN, unlike the real metal; the moments lower that metal by about 10 meV per Pd atom), fcc Pt and grey Sn.", "Our list of phases has no other structure of this formula, so none was compared.", "r²SCAN puts grey tin, the reference for Sn, about 0.1 eV per atom too far below white tin, the metal (against the real difference in Mehl et al., arXiv:2010.07168). So a metal's formation energy can be about 0.1 eV too high for each Sn atom, as our fit to measured intermetallics also finds, with a wide scatter. That changes its energy above the hull only where elemental Sn is a competing phase."], "structure": {"cell": {"a": 11.652, "b": 3.992, "c": 6.278, "beta": 107.89}, "sites": [["Pd", "4i", 0.1116, 0, 0.6679], ["Pd", "4i", 0.2226, 0, 0.334], ["Pd", "4i", 0.3347, 0, 0.9996], ["Pt", "4i", 0.4437, 0, 0.6616], ["Sn", "2a", 0, 0, 0]], "relaxed_in": "r²SCAN", "before_relaxation": {"source": "a calculated one from the Alexandria database", "space_group": "C2/m", "cell": {"a": 11.809, "b": 4.042, "c": 6.303, "beta": 108.1}, "sites": [["Pd", "4i", 0.1114, 0, 0.6681], ["Pd", "4i", 0.2224, 0, 0.3341], ["Pd", "4i", 0.3347, 0, 0.9992], ["Pt", "4i", 0.4436, 0, 0.6609], ["Sn", "2a", 0, 0, 0]]}}, "values": {"formation_energy_eV_per_atom": -0.231, "energy_above_hull_meV_per_atom": 17, "cohesive_energy_eV_per_atom": 4.59, "band_gap_eV": 0.0, "states_at_fermi_level_per_eV_per_atom": 0.99, "unenhanced_sommerfeld_coefficient_mJ_per_K2_per_mol_of_atoms": 2.34, "density_g_per_cm3": 13.71, "volume_Å3_per_atom": 15.44, "magnetic_order": "none", "formation_energy_with_spin_orbit_eV_per_atom": -0.226, "band_gap_with_spin_orbit_eV": 0.0, "states_at_fermi_level_with_spin_orbit_per_eV_per_atom": 0.98, "dimensions_of_bonding": 3, "is_polar": false, "nearest_neighbours_Å": {"Pt–Pt": 2.74, "Pd–Pt": 2.76, "Pd–Sn": 2.77}, "neighbours": {"Pd1": "1 Sn at 2.78 Å, 7 Pd at 2.78 to 2.82 Å and 4 Pt (2 at 2.79 and 2 at 2.80 Å) [cuboctahedron]", "Pd2": "3 Pt (1 at 2.76 and 2 at 2.79 Å), 8 Pd at 2.78 to 2.82 Å and 1 Sn at 2.79 Å [cuboctahedron]", "Pd3": "2 Sn at 2.77 Å, 8 Pd (2 at 2.79, 2 at 2.81 and 4 at 2.82 Å) and 2 Pt at 2.79 and 2.80 Å [cuboctahedron]", "Pt": "1 Pt at 2.74 Å, 9 Pd (1 at 2.76, 5 at 2.79 and 3 at 2.80 Å) and 2 Sn at 2.84 Å [cuboctahedron]", "Sn": "8 Pd (4 at 2.77, 2 at 2.78 and 2 at 2.79 Å) and 4 Pt at 2.84 Å [cuboctahedron]"}, "shortest_distances_of_other_pairs_Å": {"Sn–Sn": 3.99}, "lowest_mixture_of_other_formulas": [{"formula": "Pd5Sn", "space_group": "Cmme", "share_of_atoms": 0.444, "formation_energy_eV_per_atom": -0.353, "structure_is_by_analogy": true}, {"formula": "PdPt", "space_group": "R-3m", "share_of_atoms": 0.296, "formation_energy_eV_per_atom": -0.04, "structure_is_from": "the Materials Project"}, {"formula": "Pd4Pt2Sn", "space_group": "C2/m", "share_of_atoms": 0.259, "formation_energy_eV_per_atom": -0.308, "structure_is_from": "Alexandria"}], "energy_above_that_mixture_meV_per_atom": 17}, "notes_on_the_results": {"notes": ["The relaxed crystal is itself among the listed phases, one from Alexandria.", "No lower state came from starting with parallel or opposed spins."]}, "run_times": {"relaxation_and_ground_state": ["The learned potential PET-MAD, first guess at the structure, which DFT may not use (9 atoms): 12 s on 4 vCPUs (AMD EPYC).", "r²SCAN single point, 19 runs (9 atoms): from 12 s (225 k-points, light settings) to 39 s (225 k-points, spin-polarised, light settings) on 4 vCPUs, summing to 7.0 min.", "r²SCAN single point, 5 runs: from 13 s (9 atoms, 720 k-points) to 38 s (18 atoms, 144 k-points, spin-polarised, light settings) on 16 vCPUs (AMD EPYC), summing to 2.0 min.", "r²SCAN relaxation (9 atoms, 288 k-points, 5 steps): 11 s on 16 vCPUs (AMD EPYC).", "r²SCAN single point with band energies (9 atoms, 360 k-points, bands at 463 k-points): 20 s on 16 vCPUs (AMD EPYC).", "r²SCAN single point with density of states (9 atoms, 144 k-points, 1,152-point k-mesh for the density of states): 20 s on 16 vCPUs (AMD EPYC).", "r²SCAN+SOC single point with density of states (9 atoms, 144 k-points, 1,152-point k-mesh for the density of states): 33 s on 16 vCPUs (AMD EPYC).", "Together these used 84 vCPU-minutes."]}}